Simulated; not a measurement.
{"material": "Bi(0001) on K-ended KMgF₃(001) (cubic perovskite structure)", "family": "metal films on oxides and halides", "design": {"metal": "Bi(0001)", "substrate": "KMgF3(001):K"}, "interface": "Bi(0001) on K-ended KMgF₃(001) (cubic perovskite structure)", "metal_structure": "α-arsenic", "model": "A clean film on a clean face, at 0 K. It is strained to a common cell with at least six of its atoms to a layer, and never to a smaller one or a multiple of that, even where the two lattices match, so it usually meets the face at many different sites. The work of adhesion is the work to part them, or twice the metal's surface energy if that is less. The contact angle follows from it by the Young–Dupré equation.", "method": "r²SCAN+rVV10 with PAW, in the DFT code. The learned potential PET-MAD searched for the face's reconstruction and the film's placing, and DFT relaxed the lowest that it found, with the ceramic's lower half held and the film's outer layers rigid. There is no dipole correction. Each material's crystal, the ceramic's surface energy and the metal's were calculated once beforehand, and aren't among this design's timed runs. The crystals are from the DFT code, and a surface energy whose method isn't given above is from the DFT code.", "check_against_measurements": {"summary": "The work of adhesion was compared with published wetting, mostly read at second hand (Harding 1970, Ogino 1973, Li 1992, Gladkikh 2015, and others). Nearly all is of liquid drops, whose works were divided by 0.78, the median ratio of the liquids' measured tensions to the calculated surface energies. On 46 pairs, changes were 0.73 J/m² off, against 0.84 for predicting none, but changes of substrate alone were no better than predicting none, and Fe, Co and Ni on silica came out about 1 J/m² too low. So the least change is supported only for a change of metal. A single contact angle, fitted to all pairs, does better, at 0.60. Pairs that reacted in the laboratory were left out, though some are allowed here, such as Ti on MgO. The angle was not scored, and the height and the barrier are unchecked. Three pairs that were found later, on Y₂O₃ and BaTiO₃, were missed by 0.4 to 0.6 J/m², and leave those figures nearly as they are. Only 16 of the listed crystals were compared, so the rest are unchecked, as are films of Sb, Bi and compounds.", "properties": {"work of adhesion": {"bar": "missed, with an error in a change of 0.73 J/m² where at most 0.45 was allowed, and 73% of signs right where 80% were needed", "least_change_taken_as_resolved": "0.8 J/m²"}}, "failed": {"a work of adhesion's change between two substrates": "an error in a change of 0.68 J/m², against a bar of 0.45 and 0.60 for predicting no change"}}, "warnings": ["This face's ending names its highest atoms, or an ionic crystal's highest cation, which needn't make up its whole outer plane.", "There is no spin–orbit coupling, which weakens the bonds of metallic bismuth, and lowers the conduction edge of a compound of lead or bismuth."], "work_of_adhesion_J_per_m2": 0.17, "work_to_part_J_per_m2": 0.17, "work_to_part_before_sides_relax_J_per_m2": 0.17, "work_to_part_by_PET_MAD_J_per_m2": 0.07, "given_back_as_sides_relax_J_per_m2": {"film": 0.0, "ceramic": 0.0}, "contact_angle_degrees": 117, "metal_surface_energy_J_per_m2": 0.31, "ceramic_surface_energy_mean_of_both_faces_J_per_m2": 0.71, "first_layer_above_highest_ceramic_atom_angstrom": 3.43, "first_layer_to_nearest_ceramic_atom": {"Bi–K": {"least_angstrom": 3.63, "mean_angstrom": 3.74, "film_atoms": 6, "film_atoms_near_the_least": 6, "near_means_within_angstrom": 0.35}, "Bi–F": {"least_angstrom": 3.75, "mean_angstrom": 3.94, "film_atoms": 6, "film_atoms_near_the_least": 5, "near_means_within_angstrom": 0.35}, "Bi–Mg": {"least_angstrom": 5.6, "mean_angstrom": 5.74, "film_atoms": 6, "film_atoms_near_the_least": 5, "near_means_within_angstrom": 0.35}}, "in_the_top_angstrom_of_a_cell_of_the_bare_face": "1 F and 1 K", "area_angstrom2": 109.9, "film_principal_strains": [0.0607, -0.0243], "angle_as_laid_between_film_shortest_in_plane_bond_and_face_shortest_repeat_degrees": 0.0, "k_mesh": [3, 2, 1], "electron_barrier_with_HSE06_edges_eV": 5.42, "ceramic_HSE06_gap_on_its_mesh_eV": 9.71, "barrier_range_over_the_middle_atoms_eV": 0.15, "barrier_definition": "The bulk's HSE06 conduction edge, lined up on the electrostatic potential at the slab's middle atoms, less the slab's r²SCAN+rVV10 Fermi level. The range is the span of those atoms' line-ups. That span is between single sites of a thin, relaxed slab, and isn't the mean's error. In 173 test designs the innermost atoms alone moved the mean by at most about 0.25 eV.", "crystals": ["KMgF₃ is indexed in Pm-3m, with a = 3.962 Å, as DFT relaxed it. It started from the Crystallography Open Database's entry 9006966, which PET-MAD relaxed first.", "Bi is indexed in R-3m, with a = 4.521 Å, c = 12.034 Å, as DFT relaxed it. It started from the Crystallography Open Database's entry 9009658, which PET-MAD relaxed first."], "structure_relaxed_by_PET_MAD": {"cell_angstrom": [[3.962, 7.924, 0.0], [-11.886, 3.962, 0.0], [0.0, 0.0, 34.532]], "elements": ["K", "K", "K", "K", "K", "K", "K", "F", "F", "F", "F", "F", "F", "F", "Mg", "Mg", "Mg", "Mg", "Mg", "Mg", "Mg", "F", "F", "F", "F", "F", "F", "F", "F", "F", "F", "F", "F", "F", "F", "K", "K", "K", "K", "K", "K", "K", "F", "F", "F", "F", "F", "F", "F", "Mg", "Mg", "Mg", "Mg", "Mg", "Mg", "Mg", "F", "F", "F", "F", "F", "F", "F", "F", "F", "F", "F", "F", "F", "F", "K", "K", "K", "K", "K", "K", "K", "F", "F", "F", "F", "F", "F", "F", "Mg", "Mg", "Mg", "Mg", "Mg", "Mg", "Mg", "F", "F", "F", "F", "F", "F", "F", "F", "F", "F", "F", "F", "F", "F", "Bi", "Bi", "Bi", "Bi", "Bi", "Bi", "Bi", "Bi", "Bi", "Bi", "Bi", "Bi", "Bi", "Bi", "Bi", "Bi", "Bi", "Bi", "Bi", "Bi", "Bi", "Bi", "Bi", "Bi", "Bi", "Bi", "Bi", "Bi", "Bi", "Bi", "Bi", "Bi", "Bi", "Bi", "Bi", "Bi"], "positions_angstrom": [[-7.926, 3.959, 15.449], [-7.918, 7.918, 15.458], [-3.961, 3.959, 15.449], [-3.957, 7.919, 15.452], [-11.889, 3.957, 15.458], [0.004, 3.958, 15.451], [-0.006, 7.919, 15.451], [-5.938, 1.977, 15.492], [-5.941, 5.947, 15.492], [-1.978, 1.978, 15.495], [-1.978, 5.948, 15.491], [-5.938, 9.903, 15.493], [-9.902, 5.94, 15.494], [1.983, 5.942, 15.494], [-1.979, 9.905, 13.524], [-5.942, 5.942, 13.524], [-1.979, 1.98, 13.527], [-1.979, 5.942, 13.524], [-5.942, 9.904, 13.526], [-9.904, 5.942, 13.526], [1.983, 5.941, 13.527], [-3.96, 9.902, 13.496], [-7.923, 5.942, 13.497], [-3.96, 1.978, 13.496], [-3.96, 5.942, 13.496], [-7.923, 9.902, 13.5], [0.002, 1.979, 13.499], [0.002, 5.941, 13.497], [-5.943, 3.961, 13.499], [-5.942, 7.923, 13.498], [-1.98, 3.96, 13.499], [-1.98, 7.923, 13.497], [-9.905, 3.96, 13.499], [1.982, 3.96, 13.5], [1.982, 7.922, 13.5], [-7.923, 3.96, 11.526], [-7.924, 7.922, 11.526], [-3.96, 3.959, 11.525], [-3.961, 7.922, 11.525], [0.001, -0.002, 11.527], [0.002, 3.96, 11.526], [0.002, 7.922, 11.526], [-5.943, 1.98, 11.517], [-5.943, 5.942, 11.517], [-1.981, 1.98, 11.518], [-1.98, 5.942, 11.517], [-5.944, 9.905, 11.518], [-9.906, 5.943, 11.518], [1.982, 5.942, 11.518], [-5.943, 1.981, 9.528], [-5.943, 5.943, 9.528], [-1.981, 1.981, 9.528], [-1.981, 5.943, 9.528], [-5.943, 9.905, 9.528], [-9.905, 5.943, 9.528], [1.981, 5.943, 9.528], [-3.962, 9.905, 9.528], [-7.924, 5.943, 9.528], [-3.962, 1.981, 9.528], [-3.962, 5.943, 9.528], [-7.924, 9.905, 9.528], [-0.0, 1.981, 9.528], [0.0, 5.943, 9.528], [-5.943, 3.962, 9.528], [-5.943, 7.924, 9.528], [-1.981, 3.962, 9.528], [-1.981, 7.924, 9.528], [-9.905, 3.962, 9.528], [1.981, 3.962, 9.528], [1.981, 7.924, 9.528], [-7.924, 3.962, 7.5], [-7.924, 7.924, 7.5], [-3.962, 3.962, 7.5], [-3.962, 7.924, 7.5], [0.0, -0.0, 7.5], [0.0, 3.962, 7.5], [0.0, 7.924, 7.5], [-5.943, 1.981, 7.549], [-5.943, 5.943, 7.549], [-1.981, 1.981, 7.549], [-1.981, 5.943, 7.549], [-5.943, 9.905, 7.549], [-9.905, 5.943, 7.549], [1.981, 5.943, 7.549], [-5.943, 1.981, 5.614], [-5.943, 5.943, 5.614], [-1.981, 1.981, 5.614], [-1.981, 5.943, 5.614], [-5.943, 9.905, 5.614], [-9.905, 5.943, 5.614], [1.981, 5.943, 5.614], [-3.962, 9.905, 5.5], [-7.924, 5.943, 5.5], [-3.962, 1.981, 5.5], [-3.962, 5.943, 5.5], [-7.924, 9.905, 5.5], [0.0, 1.981, 5.5], [0.0, 5.943, 5.5], [-5.943, 3.962, 5.5], [-5.943, 7.924, 5.5], [-1.981, 3.962, 5.5], [-1.981, 7.924, 5.5], [-9.905, 3.962, 5.5], [-9.905, 7.924, 5.5], [1.981, 7.924, 5.5], [-1.858, 7.667, 19.282], [0.122, 11.638, 19.312], [-4.509, 11.643, 19.301], [-9.126, 11.638, 19.294], [-2.513, 15.594, 19.292], [-7.132, 15.599, 19.304], [0.386, 9.0, 20.849], [2.377, 12.972, 20.858], [-2.254, 12.968, 20.864], [-6.877, 12.967, 20.859], [-4.225, 9.005, 20.846], [-4.88, 16.933, 20.855], [0.879, 6.288, 23.408], [2.86, 10.25, 23.408], [-1.763, 10.25, 23.408], [-6.385, 10.25, 23.408], [0.218, 14.212, 23.408], [-4.404, 14.212, 23.408], [-1.542, 7.608, 25.02], [0.439, 11.57, 25.02], [-4.184, 11.57, 25.02], [-8.806, 11.57, 25.02], [-2.203, 15.532, 25.02], [-6.825, 15.532, 25.02], [0.659, 8.929, 27.419], [2.64, 12.891, 27.419], [-1.983, 12.891, 27.419], [-6.605, 12.891, 27.419], [-3.964, 8.929, 27.419], [-4.624, 16.853, 27.419], [0.879, 6.288, 29.032], [2.86, 10.25, 29.032], [-1.763, 10.25, 29.032], [-6.385, 10.25, 29.032], [0.218, 14.212, 29.032], [-4.404, 14.212, 29.032]]}, "structure_relaxed_by_DFT": {"cell_angstrom": [[3.962, 7.924, 0.0], [-11.886, 3.962, 0.0], [0.0, 0.0, 34.532]], "elements": ["K", "K", "K", "K", "K", "K", "K", "F", "F", "F", "F", "F", "F", "F", "Mg", "Mg", "Mg", "Mg", "Mg", "Mg", "Mg", "F", "F", "F", "F", "F", "F", "F", "F", "F", "F", "F", "F", "F", "F", "K", "K", "K", "K", "K", "K", "K", "F", "F", "F", "F", "F", "F", "F", "Mg", "Mg", "Mg", "Mg", "Mg", "Mg", "Mg", "F", "F", "F", "F", "F", "F", "F", "F", "F", "F", "F", "F", "F", "F", "K", "K", "K", "K", "K", "K", "K", "F", "F", "F", "F", "F", "F", "F", "Mg", "Mg", "Mg", "Mg", "Mg", "Mg", "Mg", "F", "F", "F", "F", "F", "F", "F", "F", "F", "F", "F", "F", "F", "F", "Bi", "Bi", "Bi", "Bi", "Bi", "Bi", "Bi", "Bi", "Bi", "Bi", "Bi", "Bi", "Bi", "Bi", "Bi", "Bi", "Bi", "Bi", "Bi", "Bi", "Bi", "Bi", "Bi", "Bi", "Bi", "Bi", "Bi", "Bi", "Bi", "Bi", "Bi", "Bi", "Bi", "Bi", "Bi", "Bi"], "positions_angstrom": [[-7.908, 3.983, 15.353], [-7.948, 7.943, 15.4], [-3.969, 3.981, 15.347], [-3.967, 7.945, 15.42], [-11.858, 3.985, 15.383], [-0.024, 3.981, 15.367], [0.018, 7.947, 15.412], [-5.941, 1.994, 15.475], [-5.944, 5.955, 15.474], [-1.978, 1.994, 15.472], [-1.985, 5.956, 15.478], [-5.943, 9.918, 15.479], [-9.903, 5.956, 15.471], [1.978, 5.955, 15.48], [-1.981, 9.911, 13.506], [-5.943, 5.96, 13.504], [-1.98, 1.989, 13.504], [-1.982, 5.96, 13.507], [-5.943, 9.913, 13.51], [-9.905, 5.956, 13.503], [1.98, 5.956, 13.51], [-3.962, 9.913, 13.478], [-7.924, 5.958, 13.472], [-3.961, 1.989, 13.474], [-3.963, 5.96, 13.475], [-7.924, 9.916, 13.481], [0.001, 1.992, 13.472], [-0.001, 5.958, 13.48], [-5.942, 3.973, 13.468], [-5.945, 7.936, 13.482], [-1.983, 3.974, 13.47], [-1.98, 7.935, 13.482], [-9.902, 3.972, 13.473], [1.978, 3.975, 13.476], [1.984, 7.934, 13.479], [-7.924, 3.966, 11.5], [-7.924, 7.932, 11.503], [-3.962, 3.968, 11.5], [-3.962, 7.93, 11.504], [0.0, 0.004, 11.502], [-0.0, 3.969, 11.501], [0.0, 7.929, 11.504], [-5.944, 1.984, 11.509], [-5.943, 5.951, 11.508], [-1.981, 1.985, 11.508], [-1.981, 5.951, 11.509], [-5.944, 9.909, 11.51], [-9.905, 5.95, 11.508], [1.981, 5.949, 11.51], [-5.943, 1.981, 9.528], [-5.943, 5.943, 9.528], [-1.981, 1.981, 9.528], [-1.981, 5.943, 9.528], [-5.943, 9.905, 9.528], [-9.905, 5.943, 9.528], [1.981, 5.943, 9.528], [-3.962, 9.905, 9.528], [-7.924, 5.943, 9.528], [-3.962, 1.981, 9.528], [-3.962, 5.943, 9.528], [-7.924, 9.905, 9.528], [0.0, 1.981, 9.528], [0.0, 5.943, 9.528], [-5.943, 3.962, 9.528], [-5.943, 7.924, 9.528], [-1.981, 3.962, 9.528], [-1.981, 7.924, 9.528], [-9.905, 3.962, 9.528], [1.981, 3.962, 9.528], [1.981, 7.924, 9.528], [-7.924, 3.962, 7.5], [-7.924, 7.924, 7.5], [-3.962, 3.962, 7.5], [-3.962, 7.924, 7.5], [0.0, 0.0, 7.5], [0.0, 3.962, 7.5], [0.0, 7.924, 7.5], [-5.943, 1.981, 7.549], [-5.943, 5.943, 7.549], [-1.981, 1.981, 7.549], [-1.981, 5.943, 7.549], [-5.943, 9.905, 7.549], [-9.905, 5.943, 7.549], [1.981, 5.943, 7.549], [-5.943, 1.981, 5.614], [-5.943, 5.943, 5.614], [-1.981, 1.981, 5.614], [-1.981, 5.943, 5.614], [-5.943, 9.905, 5.614], [-9.905, 5.943, 5.614], [1.981, 5.943, 5.614], [-3.962, 9.905, 5.5], [-7.924, 5.943, 5.5], [-3.962, 1.981, 5.5], [-3.962, 5.943, 5.5], [-7.924, 9.905, 5.5], [0.0, 1.981, 5.5], [0.0, 5.943, 5.5], [-5.943, 3.962, 5.5], [-5.943, 7.924, 5.5], [-1.981, 3.962, 5.5], [-1.981, 7.924, 5.5], [-9.905, 3.962, 5.5], [-9.905, 7.924, 5.5], [1.981, 7.924, 5.5], [-1.796, 7.536, 18.873], [0.194, 11.508, 18.949], [-4.451, 11.511, 18.941], [-9.078, 11.506, 18.904], [-2.433, 15.457, 18.881], [-7.051, 15.461, 18.921], [0.439, 8.86, 20.488], [2.458, 12.85, 20.487], [-2.19, 12.848, 20.499], [-6.832, 12.834, 20.5], [-4.158, 8.863, 20.476], [-4.799, 16.801, 20.476], [0.848, 6.233, 22.9], [2.828, 10.195, 22.9], [-1.794, 10.195, 22.9], [-6.416, 10.195, 22.9], [0.187, 14.157, 22.9], [-4.435, 14.157, 22.9], [-1.574, 7.554, 24.513], [0.407, 11.516, 24.513], [-4.215, 11.516, 24.513], [-8.838, 11.516, 24.513], [-2.234, 15.478, 24.513], [-6.857, 15.478, 24.513], [0.627, 8.875, 26.911], [2.608, 12.837, 26.911], [-2.014, 12.837, 26.911], [-6.637, 12.837, 26.911], [-3.995, 8.875, 26.911], [-4.656, 16.799, 26.911], [0.848, 6.233, 28.524], [2.828, 10.195, 28.524], [-1.794, 10.195, 28.524], [-6.416, 10.195, 28.524], [0.187, 14.157, 28.524], [-4.435, 14.157, 28.524]]}, "run_times": ["search of a film's placings with PET-MAD (141 atoms): 96 s on 16 vCPUs (AMD EPYC).", "r²SCAN+rVV10 relaxation of a slab, 5 runs (36 to 141 atoms): 59 to 162 s each on 16 vCPUs (AMD EPYC, Intel Xeon).", "r²SCAN+rVV10 relaxation of a joined cell (141 atoms): 457 s on 16 vCPUs (AMD EPYC).", "r²SCAN+rVV10 relaxation of a bare slab, 2 runs (105 atoms): 100 to 156 s each on 16 vCPUs (AMD EPYC).", "r²SCAN+rVV10 relaxation of a bare film in the DFT code, 2 runs (36 atoms): 72 to 150 s each on 16 vCPUs (AMD EPYC).", "r²SCAN+rVV10 single point of a crystal (5 atoms): 4 s on 16 vCPUs (AMD EPYC).", "HSE06 single point of a crystal (5 atoms): 10 s on 16 vCPUs (AMD EPYC).", "r²SCAN+rVV10 single point of a joined cell (141 atoms): 145 s on 16 vCPUs (Intel Xeon)."]}